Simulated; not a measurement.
{"formula": "RhIr2Pt", "space_group": "Pmm2", "property": "orbital make-up of the electronic states", "method": {"name": "r²SCAN, with Löwdin's projections of the states", "program": "our DFT code", "known_error": "In our tests on 61 crystals, our DFT code and VASP agreed within 0.05 eV on a centre and 1 point on a share nine times in ten, but another choice of orbitals often changes a share by 10 to 60% of itself, and typically moves a centre by 0.1 eV, or by 0.3 for an early metal's d and 0.7 for a metal's p."}, "notes": ["Our DFT code projects the states on free atoms' orbitals, made orthogonal by Löwdin's method, and our own script averages over energy, so counts and shares are approximate.", "A shell's centre is the mean energy of the middle 80% of its filled states, over all its element's atoms, and its marks are the means around their 10% and 90% points. Its count includes its share of the bonds, so a formally empty shell has one too.", "Energies are from the Fermi level, and states are counted down to −12 eV. A shell may have gaps between its marks, so its centre is a mean and needn't be a level. Weight in a distant band can pull a mark far out, and the centre too.", "Densities of states are of both spins, and are converged to about 5%, except beside narrow peaks and in dips. Those at the Fermi level are averaged over about 0.1 eV, so beside a steep edge they take in its tail.", "The rest of the states lies in shells that aren't named, such as most elements' outer s, or in no orbital, as between the atoms. Most metals' empty p shells aren't projected on, so their neighbours' counts and shares take in part of that weight.", "These states are calculated without spin–orbit coupling, which would split Ir 5d and Pt 5d."], "values": {"filled_shells": {"Rh 4d": {"electrons_per_atom": 8.2, "centre_eV": -3.07, "lower_mark_eV": -6.1, "upper_mark_eV": -0.6}, "Ir 5d": {"electrons_per_atom": 7.8, "centre_eV": -3.84, "lower_mark_eV": -6.7, "upper_mark_eV": -0.9}, "Pt 5d": {"electrons_per_atom": 8.8, "centre_eV": -4.12, "lower_mark_eV": -6.7, "upper_mark_eV": -1.1}}, "states_at_the_fermi_level_per_eV_per_atom": 0.99, "mean_states_per_eV_per_atom_in_ranges_from_the_fermi_level": {"−1.5 to 0 eV": 1.04, "−0.3 to 0 eV": 1.02, "0 to 0.3 eV": 1.09, "0 to 1.5 eV": 0.96}, "shares_at_the_fermi_level_percent": {"Ir 5d": 48, "Rh 4d": 28, "Pt 5d": 19, "the rest": 5}, "states_at_the_fermi_level_per_eV_per_atom_of_its_element": {"Rh 4d": 1.12, "Ir 5d": 0.95, "Pt 5d": 0.76}}, "structure": {"cell": {"a": 2.726, "b": 3.849, "c": 5.463}, "sites": [["Rh", "1a", 0, 0, 0], ["Ir", "1a", 0, 0, 0.4862], ["Ir", "1d", 0.5, 0.5, 0.2477], ["Pt", "1d", 0.5, 0.5, 0.7453]], "relaxed_in": "r²SCAN", "starting_structure": "a calculated one from the Alexandria database"}, "ground_state": {"method": "r²SCAN", "program": "our DFT code", "energy_above_hull_meV_per_atom": 26, "magnetic_order": "none"}, "notes_on_the_results": {"notes": ["Within 1.5 eV of the Fermi level the density of states, per eV and atom and averaged over about 0.1 eV, is highest (1.53) at +0.45 eV. Within 1.5 eV of the Fermi level it is lowest (0.26) at the upper end of that range."]}, "run_times": {"this_property": ["Our DFT code, r²SCAN single point with density of states (4 atoms, 819 k-points, 4,896-point k-mesh for the density of states): 96 s on 4 vCPUs (Intel Xeon)."]}}